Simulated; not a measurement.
{"material": "amorphous Al₅₃Ba₂₂Hf₁₃Sr₁₂ oxide", "nominal_atomic_percent": {"Al": 22.13, "Ba": 9.19, "Hf": 5.43, "O": 58.25, "Sr": 5.01}, "how_its_cells_were_made": "The learned potential PET-MAD-S 1.6 cooled 6 melts of about 99 atoms (starting temperature 3700 to 4200 K) at 82 to 92 K/ps, with its pressure corrected to DFT's, to 45% of their starting temperature, and then to 300 K in a few ps. VASP, in r²SCAN+rVV10 without spin, then relaxed each glass's atoms and volume at 0 K. Springs kept the hot anions from pairing. So fast a quench leaves more disorder than a real glass has, and the composition may really crystallise or unmix.", "cell": "Number 5 of 6. One cell's values scatter about the glass's.", "atoms_in_the_cell": {"Al": 22, "Ba": 10, "Hf": 5, "O": 58, "Sr": 5}, "structure": {"method": "A learned potential's quench, last relaxed in r²SCAN+rVV10 by our DFT code.", "cubic_cell_side_angstrom": 11.344, "positions_angstrom": {"Al": [[3.59, 10.02, 7.64], [3.93, 4.5, 0.54], [3.96, 7.16, 7.83], [5.14, 8.63, 10.16], [3.98, 5.53, 3.62], [5.38, 10.82, 2.94], [9.49, 9.66, 8.89], [3.25, 4.6, 9.02], [7.99, 7.87, 7.07], [10.63, 5.42, 4.06], [0.24, 7.01, 5.77], [8.75, 2.96, 6.18], [8.52, 6.07, 5.4], [6.47, 10.37, 8.21], [7.16, 3.68, 0.08], [0.43, 10.34, 6.83], [2.82, 9.81, 10.72], [0.83, 4.16, 11.12], [2.65, 5.07, 6.39], [6.93, 1.53, 4.56], [5.74, 5.81, 10.0], [5.25, 2.22, 2.11]], "Ba": [[2.16, 9.04, 4.37], [5.69, 8.25, 4.95], [8.79, 6.87, 0.76], [0.71, 7.63, 9.04], [9.26, 10.11, 4.09], [1.15, 1.25, 9.25], [5.07, 1.44, 9.98], [2.03, 0.48, 1.95], [9.6, 5.02, 8.52], [1.67, 7.24, 1.42]], "Hf": [[10.96, 1.76, 4.74], [10.82, 9.99, 0.63], [7.28, 4.64, 3.19], [5.33, 7.59, 1.5], [1.9, 3.51, 3.15]], "O": [[10.48, 2.85, 6.45], [1.34, 6.15, 6.74], [9.8, 9.03, 10.49], [3.19, 4.91, 2.09], [11.21, 11.3, 5.53], [6.64, 2.61, 3.11], [1.21, 9.21, 10.97], [9.38, 8.12, 8.05], [7.67, 6.13, 7.02], [5.94, 9.25, 2.39], [8.64, 1.62, 5.03], [2.65, 4.02, 10.65], [11.06, 3.24, 10.11], [5.35, 7.25, 9.0], [6.69, 11.22, 4.03], [7.31, 5.14, 10.42], [5.54, 5.05, 4.17], [3.92, 7.23, 3.12], [2.13, 10.86, 7.13], [3.95, 8.76, 0.28], [3.65, 2.42, 2.77], [10.23, 5.86, 5.81], [0.72, 9.59, 2.24], [11.23, 3.84, 3.72], [10.91, 10.58, 8.34], [4.95, 11.15, 7.59], [3.46, 9.17, 9.19], [5.86, 10.22, 9.86], [0.46, 6.76, 3.98], [2.87, 6.3, 8.94], [8.26, 7.84, 5.28], [8.17, 4.12, 1.43], [10.75, 0.46, 11.27], [1.61, 1.92, 4.34], [1.04, 3.26, 1.31], [7.58, 2.08, 10.87], [8.14, 10.81, 8.68], [5.36, 3.4, 0.71], [0.27, 5.83, 11.14], [6.7, 8.99, 7.22], [0.34, 8.67, 6.26], [9.01, 5.84, 3.51], [5.83, 2.12, 5.74], [8.07, 3.15, 7.76], [5.4, 0.57, 1.54], [3.73, 8.55, 6.71], [8.03, 4.29, 5.16], [6.67, 6.35, 2.22], [10.52, 0.98, 2.99], [9.19, 9.51, 1.67], [2.77, 3.72, 7.57], [2.72, 4.74, 4.63], [2.9, 0.2, 10.76], [3.86, 10.78, 3.8], [4.98, 4.38, 9.24], [4.68, 6.01, 0.11], [6.49, 8.03, 11.24], [4.18, 5.95, 6.57]], "Sr": [[5.97, 4.26, 6.77], [9.17, 1.57, 9.17], [7.33, 10.42, 0.46], [3.69, 1.23, 5.56], [9.98, 2.4, 1.24]]}}, "density": {"method": "The volume that VASP's r²SCAN+rVV10 gave after the learned potential's quench.", "known_error": "It was 4% from the measured density (root mean square) in 45 oxide glasses and dense films.", "g_per_cm3": 4.81}, "thermal_conductivity": {"method": "Calculated by the harmonic theory of Allen and Feldman, in r²SCAN+rVV10 without spin, by our plane-wave PAW DFT code. That relaxed the cell's atoms again at its volume, to 0.003 eV/Å, and found its force constants by perturbation theory, at 500 eV and Γ. They were interpolated to 4×4×4 wavevectors, with the long-ranged forces of the Born charges. A mode's diffusivity sums its couplings to the others by the heat flux, and we gave that sum's delta function a Gaussian's standard deviation of 1.1 meV, which is four spacings of the lower half of the modes. The modes have Bose–Einstein statistics, and the structure is frozen at every temperature. Anharmonicity, the long free paths of sound waves, any electrons' heat and a film's interfaces are left out.", "known_error": "It usually reads low, and it failed its check on films. For about 55 bulk oxide glasses at room temperature, it gave a median 0.8 of the measured value, and 0.65 to 1.1 for eight in ten. About a quarter of those were measured as diffusivities, which we multiplied by our own heat capacities. For 19 oxide and nitride films the median was 0.8 too, but that range was 0.5 to 1.6, and it predicted the changes between one laboratory's films no better than assuming none. In–Zn and In–Ga–Zn oxides read 0.45 to 0.75, and no oxide of Hf or Zr could be checked. Other temperatures are nearly unchecked, and the cold values can be much lower still, as Si₃N₄'s was at 100 K.", "at_300_k_w_per_m_k": 0.641, "along_x_y_and_z_at_300_k_w_per_m_k": [0.672, 0.593, 0.658], "by_temperature_w_per_m_k": {"100 K": 0.34, "150 K": 0.456, "200 K": 0.538, "250 K": 0.597, "300 K": 0.641, "400 K": 0.697, "500 K": 0.729, "600 K": 0.749}}, "dielectric_response": {"method": "Perturbation theory in r²SCAN+rVV10 by our DFT code, on a shifted 2×2×2 mesh, with the ions' part from the harmonic modes at Γ. One soft mode can dominate that part in a cell.", "known_error": "These weren't themselves checked against measurements. In 356 oxide cells both constants were a median 2% above those of a method in VASP, whose static constant erred by about 25% against measured oxides. That one was 1.6 to 1.8 times too high for five of nine films with much La or Zr, and only 0.4 to 0.6 of the four highest measured constants, those of Nb₂O₅, SrTa₂O₆, LaLuO₃ and a bismuth borate.", "electronic_dielectric_constant": 3.15, "static_dielectric_constant": 12.7, "mean_born_charges_e": {"Al": 2.6, "Ba": 2.65, "Hf": 4.34, "O": -2.03, "Sr": 2.46}}, "run_times": ["r²SCAN+rVV10 relaxation, perturbation theory with a field and Allen–Feldman sums in our DFT code (100 atoms): 547 s on 16 vCPUs (AMD EPYC)."]}